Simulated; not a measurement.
{"series": "A free film of a compound in the phase tetragonal (P4₂/nmc) with (112) faces, 8 layers of cations thick, at -3% biaxial strain, bare", "what_changes": "the compound", "about": "These values are gathered from the members' own records, and the series may have further members that aren't given here. A pair of members is compared in the methods that have both. The methods disagree on it if two put it in opposite orders, each by more than any stated margin, and it's otherwise too close to tell if one is within that margin. Signs are counted likewise. A percentage is null where the mean size is within the margin. Agreement between methods doesn't show that they're right.", "quantities": [{"quantity": "the mean surface energy of its two faces, in J/m²", "methods_and_checks": ["Single points, in VASP unless another code is named, on r²SCAN+rVV10 structures that the learned potential PET-MAD searched, at 0 K with static nuclei. One-shot HSE06 is HSE06's energy and levels on r²SCAN+rVV10's orbitals, without self-consistency. r²SCAN+rVV10's bare surface energies, as means over Wulff shapes, against 17 measured on oxides, nearly all by calorimetry on powders: 28% off on average (our mark is 25%), and 7 are too large in size; the changes between them are 79% off (mark 50%), and 37 of 49 go the right way. This missed our marks. The measurements disagree too: monoclinic ZrO2 has 3.45 J/m² by its heat of solution (Radha et al., 2009), and 1.93 by that of adsorbing water (Drazin and Castro, 2015). r²SCAN+rVV10's shifts of the outer atoms, against 18 from diffraction on TiO2, Al2O3, MgO and ZnO: 64% off on average (our mark is 40%), and 12 are too large in size; 16 of 18 have the right sign. This missed our marks. A search with twice the effort, from another seed, found a lower form, by over 0.02 J/m², in 0 of 40 bare films that keep their phase. The largest gain was 0.00 J/m², or 0% of their mean surface energy. The records give the forms so found, but a film with no such start may have missed as much."], "members": [{"member": "HfO2", "note": "A film that we count as having left this phase is 0.12 J/m² lower in r²SCAN+rVV10. Any faces with which it leaves its phase are passed over, so its faces needn't be those that it has at other thicknesses.", "r²SCAN+rVV10": 1.954, "r²SCAN": 1.68, "PBEsol": 1.569, "LDA": 1.846, "one-shot HSE06": 1.547, "HSE06": 1.545}, {"member": "ZrO2", "note": "A film that we count as having left this phase is 0.04 J/m² lower in r²SCAN+rVV10.", "r²SCAN+rVV10": 1.859, "r²SCAN": 1.611, "PBEsol": 1.512, "LDA": 1.769, "one-shot HSE06": 1.507, "HSE06": 1.504}, {"member": "Hf0.5Zr0.5O2", "note": "It has left its phase, as it was cut."}], "agreement": {"margin": 0.02, "all methods": {"on_each_member's_sign": {"agree": 2, "disagree": 0}, "on_each_pair's_order": {"agree": 1, "disagree": 0}}, "r²SCAN against r²SCAN+rVV10": {"on_each_member's_sign": {"agree": 2, "disagree": 0}, "on_each_pair's_order": {"agree": 1, "disagree": 0}, "mean_difference": -0.261, "mean_absolute_difference_as_percent_of_the_mean_size": 13.7, "mean_absolute_difference_in_changes_between_members_as_percent_of_their_mean_size": 27.4}, "PBEsol against r²SCAN+rVV10": {"on_each_member's_sign": {"agree": 2, "disagree": 0}, "on_each_pair's_order": {"agree": 1, "disagree": 0}, "mean_difference": -0.366, "mean_absolute_difference_as_percent_of_the_mean_size": 19.2, "mean_absolute_difference_in_changes_between_members_as_percent_of_their_mean_size": 40.0}, "LDA against r²SCAN+rVV10": {"on_each_member's_sign": {"agree": 2, "disagree": 0}, "on_each_pair's_order": {"agree": 1, "disagree": 0}, "mean_difference": -0.099, "mean_absolute_difference_as_percent_of_the_mean_size": 5.2, "mean_absolute_difference_in_changes_between_members_as_percent_of_their_mean_size": 18.9}, "one-shot HSE06 against r²SCAN+rVV10": {"on_each_member's_sign": {"agree": 2, "disagree": 0}, "on_each_pair's_order": {"agree": 1, "disagree": 0}, "mean_difference": -0.38, "mean_absolute_difference_as_percent_of_the_mean_size": 19.9, "mean_absolute_difference_in_changes_between_members_as_percent_of_their_mean_size": 57.9}, "HSE06 against r²SCAN+rVV10": {"on_each_member's_sign": {"agree": 2, "disagree": 0}, "on_each_pair's_order": {"agree": 1, "disagree": 0}, "mean_difference": -0.382, "mean_absolute_difference_as_percent_of_the_mean_size": 20.0, "mean_absolute_difference_in_changes_between_members_as_percent_of_their_mean_size": 56.8}}}, {"quantity": "the film's energy over the compound's usual crystal, in meV per cation", "methods_and_checks": ["Single points, in VASP unless another code is named, on r²SCAN+rVV10 structures that the learned potential PET-MAD searched, at 0 K with static nuclei. One-shot HSE06 is HSE06's energy and levels on r²SCAN+rVV10's orbitals, without self-consistency. r²SCAN+rVV10's bare surface energies, as means over Wulff shapes, against 17 measured on oxides, nearly all by calorimetry on powders: 28% off on average (our mark is 25%), and 7 are too large in size; the changes between them are 79% off (mark 50%), and 37 of 49 go the right way. This missed our marks. The measurements disagree too: monoclinic ZrO2 has 3.45 J/m² by its heat of solution (Radha et al., 2009), and 1.93 by that of adsorbing water (Drazin and Castro, 2015). r²SCAN+rVV10's shifts of the outer atoms, against 18 from diffraction on TiO2, Al2O3, MgO and ZnO: 64% off on average (our mark is 40%), and 12 are too large in size; 16 of 18 have the right sign. This missed our marks. A search with twice the effort, from another seed, found a lower form, by over 0.02 J/m², in 0 of 40 bare films that keep their phase. The largest gain was 0.00 J/m², or 0% of their mean surface energy. The records give the forms so found, but a film with no such start may have missed as much."], "members": [{"member": "HfO2", "note": "A film that we count as having left this phase is 0.12 J/m² lower in r²SCAN+rVV10. Any faces with which it leaves its phase are passed over, so its faces needn't be those that it has at other thicknesses.", "r²SCAN+rVV10": 715.0, "r²SCAN": 667.7, "PBEsol": 615.2, "LDA": 643.1, "one-shot HSE06": 632.0, "HSE06": 630.1}, {"member": "ZrO2", "note": "A film that we count as having left this phase is 0.04 J/m² lower in r²SCAN+rVV10.", "r²SCAN+rVV10": 629.3, "r²SCAN": 587.3, "PBEsol": 537.8, "LDA": 559.2, "one-shot HSE06": 559.9, "HSE06": 558.1}, {"member": "Hf0.5Zr0.5O2", "note": "It has left its phase, as it was cut.", "r²SCAN+rVV10": 644.1, "r²SCAN": 587.0, "PBEsol": 554.3, "LDA": 605.5, "one-shot HSE06": 553.4, "HSE06": 552.0}], "agreement": {"margin": 3.0, "all methods": {"on_each_member's_sign": {"agree": 3, "disagree": 0}, "on_each_pair's_order": {"agree": 2, "disagree": 1}}, "r²SCAN against r²SCAN+rVV10": {"on_each_member's_sign": {"agree": 3, "disagree": 0}, "on_each_pair's_order": {"agree": 2, "disagree": 0, "too_close_to_tell": 1}, "mean_difference": -48.8, "mean_absolute_difference_as_percent_of_the_mean_size": 7.4, "mean_absolute_difference_in_changes_between_members_as_percent_of_their_mean_size": 17.6}, "PBEsol against r²SCAN+rVV10": {"on_each_member's_sign": {"agree": 3, "disagree": 0}, "on_each_pair's_order": {"agree": 3, "disagree": 0}, "mean_difference": -93.7, "mean_absolute_difference_as_percent_of_the_mean_size": 14.1, "mean_absolute_difference_in_changes_between_members_as_percent_of_their_mean_size": 11.7}, "LDA against r²SCAN+rVV10": {"on_each_member's_sign": {"agree": 3, "disagree": 0}, "on_each_pair's_order": {"agree": 3, "disagree": 0}, "mean_difference": -60.2, "mean_absolute_difference_as_percent_of_the_mean_size": 9.1, "mean_absolute_difference_in_changes_between_members_as_percent_of_their_mean_size": 38.9}, "one-shot HSE06 against r²SCAN+rVV10": {"on_each_member's_sign": {"agree": 3, "disagree": 0}, "on_each_pair's_order": {"agree": 2, "disagree": 1}, "mean_difference": -81.0, "mean_absolute_difference_as_percent_of_the_mean_size": 12.2, "mean_absolute_difference_in_changes_between_members_as_percent_of_their_mean_size": 24.9}, "HSE06 against r²SCAN+rVV10": {"on_each_member's_sign": {"agree": 3, "disagree": 0}, "on_each_pair's_order": {"agree": 2, "disagree": 1}, "mean_difference": -82.7, "mean_absolute_difference_as_percent_of_the_mean_size": 12.5, "mean_absolute_difference_in_changes_between_members_as_percent_of_their_mean_size": 24.4}}}, {"quantity": "the film's gap, in eV", "methods_and_checks": ["Single points, in VASP unless another code is named, on r²SCAN+rVV10 structures that the learned potential PET-MAD searched, at 0 K with static nuclei. One-shot HSE06 is HSE06's energy and levels on r²SCAN+rVV10's orbitals, without self-consistency. The crystals' ionisation energies in HSE06, one-shot or self-consistent, against 9 from photoemission on oxides and GaN: 7% off on average (our mark is 10%), and 3 are too large in size; the changes between them are 71% off (mark 50%), and 24 of 27 go the right way. This missed our marks. A search with twice the effort, from another seed, found a lower form, by over 0.02 J/m², in 0 of 40 bare films that keep their phase. The largest gain was 0.00 J/m², or 0% of their mean surface energy. The records give the forms so found, but a film with no such start may have missed as much. One-shot gaps are wider than self-consistent ones by 10% in TiO2, 32% in CeO2, and within 5% of them in our other compounds that had both."], "members": [{"member": "HfO2", "note": "A film that we count as having left this phase is 0.12 J/m² lower in r²SCAN+rVV10. Any faces with which it leaves its phase are passed over, so its faces needn't be those that it has at other thicknesses.", "r²SCAN+rVV10": 3.62, "one-shot HSE06": 4.9, "HSE06": 4.8}, {"member": "ZrO2", "note": "A film that we count as having left this phase is 0.04 J/m² lower in r²SCAN+rVV10.", "r²SCAN+rVV10": 3.44, "one-shot HSE06": 4.66, "HSE06": 4.56}, {"member": "Hf0.5Zr0.5O2", "note": "It has left its phase, as it was cut.", "r²SCAN+rVV10": 3.42, "one-shot HSE06": 4.65, "HSE06": 4.54}], "agreement": {"margin": 0.05, "all methods": {"on_each_member's_sign": {"agree": 3, "disagree": 0}, "on_each_pair's_order": {"agree": 2, "disagree": 0, "too_close_to_tell": 1}}, "one-shot HSE06 against r²SCAN+rVV10": {"on_each_member's_sign": {"agree": 3, "disagree": 0}, "on_each_pair's_order": {"agree": 2, "disagree": 0, "too_close_to_tell": 1}, "mean_difference": 1.24, "mean_absolute_difference_as_percent_of_the_mean_size": 35.6, "mean_absolute_difference_in_changes_between_members_as_percent_of_their_mean_size": 30.0}, "HSE06 against r²SCAN+rVV10": {"on_each_member's_sign": {"agree": 3, "disagree": 0}, "on_each_pair's_order": {"agree": 2, "disagree": 0, "too_close_to_tell": 1}, "mean_difference": 1.14, "mean_absolute_difference_as_percent_of_the_mean_size": 32.6, "mean_absolute_difference_in_changes_between_members_as_percent_of_their_mean_size": 30.0}}}, {"quantity": "the crystal's ionisation energy through the film's faces, as their mean, in eV", "methods_and_checks": ["Single points, in VASP unless another code is named, on r²SCAN+rVV10 structures that the learned potential PET-MAD searched, at 0 K with static nuclei. One-shot HSE06 is HSE06's energy and levels on r²SCAN+rVV10's orbitals, without self-consistency. The crystals' ionisation energies in HSE06, one-shot or self-consistent, against 9 from photoemission on oxides and GaN: 7% off on average (our mark is 10%), and 3 are too large in size; the changes between them are 71% off (mark 50%), and 24 of 27 go the right way. This missed our marks. A search with twice the effort, from another seed, found a lower form, by over 0.02 J/m², in 0 of 40 bare films that keep their phase. The largest gain was 0.00 J/m², or 0% of their mean surface energy. The records give the forms so found, but a film with no such start may have missed as much. One-shot gaps are wider than self-consistent ones by 10% in TiO2, 32% in CeO2, and within 5% of them in our other compounds that had both."], "members": [{"member": "HfO2", "note": "A film that we count as having left this phase is 0.12 J/m² lower in r²SCAN+rVV10. Any faces with which it leaves its phase are passed over, so its faces needn't be those that it has at other thicknesses.", "r²SCAN+rVV10": 7.34, "one-shot HSE06": 8.07, "HSE06": 8.05}, {"member": "ZrO2", "note": "A film that we count as having left this phase is 0.04 J/m² lower in r²SCAN+rVV10.", "r²SCAN+rVV10": 7.2, "one-shot HSE06": 7.92, "HSE06": 7.89}, {"member": "Hf0.5Zr0.5O2", "note": "It has left its phase, as it was cut."}], "agreement": {"margin": 0.05, "all methods": {"on_each_member's_sign": {"agree": 2, "disagree": 0}, "on_each_pair's_order": {"agree": 1, "disagree": 0}}, "one-shot HSE06 against r²SCAN+rVV10": {"on_each_member's_sign": {"agree": 2, "disagree": 0}, "on_each_pair's_order": {"agree": 1, "disagree": 0}, "mean_difference": 0.725, "mean_absolute_difference_as_percent_of_the_mean_size": 10.0, "mean_absolute_difference_in_changes_between_members_as_percent_of_their_mean_size": 7.1}, "HSE06 against r²SCAN+rVV10": {"on_each_member's_sign": {"agree": 2, "disagree": 0}, "on_each_pair's_order": {"agree": 1, "disagree": 0}, "mean_difference": 0.7, "mean_absolute_difference_as_percent_of_the_mean_size": 9.6, "mean_absolute_difference_in_changes_between_members_as_percent_of_their_mean_size": 14.3}}}, {"quantity": "the mean surface stress, in N/m", "methods_and_checks": ["Single points, in VASP unless another code is named, on r²SCAN+rVV10 structures that the learned potential PET-MAD searched, at 0 K with static nuclei. One-shot HSE06 is HSE06's energy and levels on r²SCAN+rVV10's orbitals, without self-consistency. It hasn't been checked against measurements. A search with twice the effort, from another seed, found a lower form, by over 0.02 J/m², in 0 of 40 bare films that keep their phase. The largest gain was 0.00 J/m², or 0% of their mean surface energy. The records give the forms so found, but a film with no such start may have missed as much."], "members": [{"member": "HfO2", "note": "A film that we count as having left this phase is 0.12 J/m² lower in r²SCAN+rVV10. Any faces with which it leaves its phase are passed over, so its faces needn't be those that it has at other thicknesses.", "r²SCAN+rVV10": 4.5}, {"member": "ZrO2", "note": "A film that we count as having left this phase is 0.04 J/m² lower in r²SCAN+rVV10.", "r²SCAN+rVV10": 3.57}, {"member": "Hf0.5Zr0.5O2", "note": "It has left its phase, as it was cut."}]}]}